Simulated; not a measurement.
{"formula": "AgH3F4", "space_group": "R-3c", "property": "electric field gradients and quadrupole couplings", "method": {"name": "r²SCAN", "program": "dft", "known_error": "In our tests on 74 crystals, 83 quadrupole couplings of various elements lay typically 10% from the measured ones, and within 25% four times in five, though small ones can be far off."}, "notes": ["The gradients are for atoms at rest. Vzz is the tensor's principal value of largest size. A coupling is the size of eQVzz/h, for the isotope's tabulated quadrupole moment Q (Stone, IAEA, INDC(NDS)-0833, 2021). A site's number counts its element's sites in the structure's order.", "Our tests had no ²H.", "The remaining notes are on the crystal's structure and ground state.", "r²SCAN puts Cu's and Ag's filled d levels too high, so such a compound's gap is typically 1 to 2 eV too narrow, and can close."], "caution": "The crystal's structure or ground state is in some doubt; see the notes after the results.", "values": {"sites": {"Ag": {"Vzz_1e21_V_per_m2": 2.97, "asymmetry": 0.0}, "H": {"Vzz_1e21_V_per_m2": 2.37, "asymmetry": 0.02, "Vzz_axis": "at right angles to c (towards a neighbouring F)", "isotope": "2H", "quadrupole_coupling_size_MHz": 0.164, "highest_NQR_line_MHz": 0.124}, "F1": {"Vzz_1e21_V_per_m2": -5.3, "asymmetry": 0.0}, "F2": {"Vzz_1e21_V_per_m2": 17.7, "asymmetry": 0.27}}}, "structure": {"cell": {"a": 7.092, "c": 10.974}, "sites": [["Ag", "6b", 0, 0, 0], ["H", "18e", 0.1983, 0, 0.25], ["F", "6a", 0, 0, 0.25], ["F", "18e", 0.3374, 0, 0.25]], "relaxed_in": "r²SCAN", "starting_structure": "a calculated one, made by putting other elements into a structure from the Materials Project or the Crystallography Open Database and relaxing it with the learned potential PET-OMat"}, "ground_state": {"method": "r²SCAN", "program": "dft", "energy_above_hull_meV_per_atom": 0, "magnetic_order": "none"}, "notes_on_the_results": {"notes": ["Among the atoms of H, Vzz lies along 3 different directions.", "The remaining notes are on the crystal's structure and ground state.", "The crystal's relaxation moved far from the starting structure."]}, "run_times": {"this_property": ["r²SCAN single point with electric field gradients (16 atoms, 7×7×7 k-mesh): 12 s on 4 vCPUs (Intel Xeon)."]}}